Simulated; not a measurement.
{"formula": "BiIn2Se4", "space_group": "I4/m", "property": "a calculation that gave no result", "of": {"calculation": "a fit to the energies of spin orders", "settings": {"transition": "Néel"}}, "method": {"name": "a fit to the energies of spin orders, for the crystal as relaxed in r²SCAN+rVV10", "program": "The DFT code for the ground state"}, "notes": ["The remaining notes are on the crystal's structure and ground state.", "Without spin–orbit coupling, the gap in r²SCAN+rVV10 of a compound of Pb, Bi or Po can be far wider than the real one, as it is in PbTe and Bi₂Te₃.", "With spin–orbit coupling a gap in r²SCAN+rVV10 is usually too narrow, so it needn't be nearer the real one than the gap without.", "r²SCAN+rVV10 can choose the wrong magnetic order, or give one to a crystal that really has none."], "caution": "The crystal's structure or ground state is in some doubt; see the notes after the results.", "structure": {"cell": {"a": 7.779, "c": 6.863}, "sites": [["Bi", "2a", 0, 0, 0], ["In", "4d", 0, 0.5, 0.25], ["Se", "8h", 0.1889, 0.3306, 0]], "relaxed_in": "r²SCAN+rVV10", "starting_structure": "a calculated one from the Alexandria database"}, "ground_state": {"method": "r²SCAN+rVV10", "program": "dft", "energy_above_hull_meV_per_atom": 82, "magnetic_order": "antiferromagnetic"}, "notes_on_the_results": {"notes": ["The script that sets up and analyses its runs stopped with an error, which tells nothing about the crystal or the program.", "The remaining notes are on the crystal's structure and ground state.", "The crystal lies 82 meV per atom above another structure of this formula, one built by analogy with a form of BiGa₂Se₄, in space group P4/nnc."]}, "run_times": {"this_calculation": ["r²SCAN+rVV10 single point, 4 runs (14 atoms, 24 k-points, spin-polarised): 20 to 24 s each on 4 vCPUs (Intel Xeon), summing to 90 s.", "r²SCAN+rVV10 single point, 8 runs (spin-polarised): from 7 s (14 atoms, 24 k-points) to 17 s (28 atoms, 18 k-points) on 16 vCPUs, summing to 95 s.", "UppASD, classical Heisenberg Monte Carlo temperature scan with the model's ground state, unfinished (2 spins and 8 couplings per cell, supercells of some thousands of spins): 22 s on 16 vCPUs (AMD EPYC).", "Together these used 37 vCPU-minutes."]}}